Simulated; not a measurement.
{"formula": "TlPbI2Br", "space_group": "Cmcm", "property": "spin–orbit splittings at the band edges", "method": {"name": "r²SCAN with spin–orbit coupling", "program": "dft", "known_error": "In our tests on 11 semiconductors with no atom heavier than tellurium, r²SCAN's split-off energies were typically 5% under the measured ones (in Carrier and Wei, arXiv:cond-mat/0403409), while its gaps are usually too narrow, and its spin splittings have had only one test against measurement (Sakano et al., arXiv:1205.3005)."}, "notes": ["The bands, and so the gap, were made self-consistent with spin–orbit coupling, with no atom moved.", "The crystal has an inversion, which with time reversal keeps every level twofold, so no band's spins are split.", "Coordinates of k are in the reciprocal axes of the conventional cell.", "The remaining notes are on the crystal's structure and ground state.", "Without spin–orbit coupling, the gap in r²SCAN+rVV10 of a halide of Tl or Pb is typically about 10% too narrow.", "With spin–orbit coupling a gap in r²SCAN+rVV10 is usually too narrow, so it needn't be nearer the real one than the gap without."], "values": {"r²SCAN_gap_without_the_coupling_eV": 2.68, "r²SCAN_gap_with_the_coupling_eV": 1.81, "valence_top_at": "zone-boundary point k = (0, 1, 0)", "conduction_bottom_at": "zone-boundary point k = (0, 1, 0)", "valence_spin_splitting_meV": 0, "valence_spin_splitting_coefficient_α_eV_Å": 0, "conduction_spin_splitting_meV": 0, "conduction_spin_splitting_coefficient_α_eV_Å": 0}, "structure": {"cell": {"a": 4.602, "b": 14.974, "c": 11.135}, "sites": [["Tl", "4c", 0, 0.2665, 0.25], ["Pb", "4a", 0, 0, 0], ["I", "8f", 0, 0.356, 0.5591], ["Br", "4c", 0, 0.923, 0.25]], "relaxed_in": "r²SCAN+rVV10", "starting_structure": "a calculated one from the Alexandria database"}, "ground_state": {"method": "r²SCAN+rVV10", "program": "dft", "energy_above_hull_meV_per_atom": 3, "magnetic_order": "none"}, "notes_on_the_results": {"notes": ["Without the coupling, neither edge is a threefold level that lies clear of the other bands, so no split-off energy is given."]}, "run_times": {"this_property": ["r²SCAN single point, 2 runs (10 atoms): 11 s (24 k-points) and 15 s (120 k-points) on 4 vCPUs (Intel Xeon).", "r²SCAN single point with band energies, 2 runs (10 atoms, 24 k-points): 20 s (bands at 16 k-points) and 29 s (bands at 50 k-points) on 4 vCPUs (Intel Xeon).", "r²SCAN+SOC single point with band energies (10 atoms, 24 k-points, with a search for the band edges over many further k-points): 8 s on 16 vCPUs (AMD EPYC).", "Together these used 7.1 vCPU-minutes."]}}